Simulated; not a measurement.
{"formula": "LaTaON2", "space_group": "Fmmm", "property": "surface energy and band edges", "of": {"face": "(0 1 0)", "terminations": ["O, with Ta2N2 at 0.48 Å beneath it as cut", "La2N2, with O at 1.52 Å beneath it as cut"]}, "method": {"name": "r²SCAN on a slab, with HSE06 for the band edges that are marked so", "program": "dft", "known_error": "In our tests on ten faces, ionisation energies were on average 0.4 eV off in HSE06 and 0.8 in r²SCAN, and up to 1.1 and 1.7 too low (MgO), and seven faces' affinities 0.3 and 0.4 eV off on average, and up to 0.9 and 1.2; the surface energy is untested."}, "notes": ["The band edges are the crystal's own, and leave out the face's states in the gap, which either side may hold.", "The slab's two sides differ, so its energy and stress are their means, and any pair of numbers is in the order of the terminations.", "The slab is bare and stoichiometric. A learned potential (PET-OMat) chose its cut and starting positions, from which r²SCAN relaxed it, with its middle held. A reconstruction may have been missed.", "The values leave out spin–orbit coupling."], "caution": "Some of these results are doubtful; see the notes after them.", "values": {"mean_surface_energy_J_per_m2": 1.52, "ionisation_energy_eV": [5.25, 2.6], "electron_affinity_eV": [4.26, 1.61], "ionisation_energy_hse06_eV": [5.65, 2.95], "electron_affinity_hse06_eV": [4.02, 1.33], "filled_surface_states_above_valence_top_eV": 0.31, "mean_tensile_surface_stress_averaged_over_directions_N_per_m": 1.2, "outer_atoms_move_out_from_slab_middle_A": [{"O": -0.14}, {"N": 0.0, "La": -0.14}]}, "structure": {"cell": {"a": 7.911, "b": 8.031, "c": 8.268}, "sites": [["La", "8i", 0, 0, 0.2459], ["Ta", "8e", 0.25, 0.25, 0], ["O", "8h", 0, 0.3103, 0], ["N", "8f", 0.25, 0.25, 0.25], ["N", "8g", 0.1901, 0, 0]], "relaxed_in": "r²SCAN", "starting_structure": "a calculated one from the Materials Project", "slab": {"atoms": 50, "thickness_A": 20.1, "surface_cell": {"a": 5.72, "b": 5.72, "gamma": 92.5}}}, "ground_state": {"method": "r²SCAN", "program": "dft", "energy_above_hull_meV_per_atom": 50, "magnetic_order": "none"}, "notes_on_the_results": {"notes": ["The surface stress isn't converged with thickness: a thinner slab gives 1.5 N/m.", "The cut breaks 12.2 La–N (2.82 Å), 12.2 La–O (2.60 to 3.22 Å) and 6.1 Ta–N (2.06 Å) bonds per nm², for the two new faces together.", "The remaining notes are on the crystal's structure and ground state.", "The crystal's relaxation began in space group C2/m with 10 atoms in the primitive cell, and ended within 0.03 Å of the higher symmetry of space group Fmmm.", "The crystal lies 50 meV per atom above another structure of this formula, one from OQMD in space group P1.", "At its size, the gap in r²SCAN is typically 20 to 40% too narrow, by our tests, and can be under half the real one."]}, "run_times": {"this_property": ["The learned potential PET-OMat, first guess at the structure, which DFT may not use (10 atoms): 8 s on 4 vCPUs (Intel Xeon).", "The learned potential PET-OMat, screening and relaxations of candidate slabs, 3 runs (at most 128 atoms): from 49 s (1 face) to 6.4 min (12 faces) on 16 vCPUs, summing to 8.8 min.", "r²SCAN relaxation in a fixed cell, 6 runs (cell with vacuum): from 18 s (30 atoms, 9 k-points, 6 steps) to 46 s (50 atoms, 16 k-points, 6 steps) on 16 vCPUs (AMD EPYC), summing to 3.2 min.", "r²SCAN single point, 8 runs (cell with vacuum): from 12 s (40 atoms, 6 k-points) to 39 s (50 atoms, 25 k-points) on 16 vCPUs (AMD EPYC), summing to 3.0 min.", "r²SCAN single point, 7 runs: from 7 s (10 atoms, 96 k-points) to 42 s (30 atoms, 9 k-points, cell with vacuum) on 4 vCPUs (AMD EPYC), summing to 2.9 min.", "r²SCAN single point with band energies, 3 runs (cell with vacuum): from 55 s (60 atoms, 12 k-points, bands at 29 k-points) to 69 s (50 atoms, 25 k-points, bands at 38 k-points) on 16 vCPUs (AMD EPYC), summing to 3.0 min.", "r²SCAN single point with band energies, 2 runs (10 atoms, bands at 1 k-point): 5 s (60 k-points) and 6 s (5×5×5 k-mesh) on 4 vCPUs (AMD EPYC).", "HSE06 single point with band energies (10 atoms, 5×5×5 k-mesh, bands at 3 k-points): 23 s on 16 vCPUs (AMD EPYC).", "HSE06 single point, 3 runs (cell with vacuum): from 5.3 min (30 atoms, 9 k-points) to 14 min (40 atoms, 6 k-points) on 16 vCPUs (AMD EPYC), summing to 25 min.", "Together these used 12 vCPU-hours.", "These runs were for 3 cuts of its faces together."]}}